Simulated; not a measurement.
{"formula": "RaCuO2", "space_group": "Cmcm", "property": "relaxed structure and formation energy", "method": {"name": "r²SCAN+U (U = 3 eV on Cu)", "program": "dft", "known_error": "On oxides, oxysalts and halides of mono- and divalent Cu in our tests, each left out of the fit of its elements' energies, it missed measured formation enthalpies by 0.02 eV per atom on average."}, "notes": ["A learned potential took the relaxation's first steps, and DFT finished it. No distortion of lower symmetry was looked for, except any that an order of spins or orbitals brings, so the crystal may be unstable against one.", "The values with spin–orbit coupling rest on a further run, with no atom moved and the spins started along c. All the others leave it out.", "The hull is built from a list of measured and predicted phases of these elements, in the same method. Most of those were relaxed by a learned potential and then loosely by DFT, which in a few left the potential's cell as it was.", "The energies of the metals with a U, and of O₂, F₂ and Cl₂, each have a shift that is fitted to measured formation enthalpies.", "A label such as O1 counts that element's sites, in the structure's order.", "The formation energy is relative to bcc Ra, Cu's fitted energy and O₂'s fitted energy.", "Nearly all the compounds of Ra from which the hull is built are copies of like elements' compounds, so a missing competing phase is likelier than usual.", "Radium has no stable isotope, so this crystal is radioactive.", "Its gap is called direct or indirect in the zone of the magnetic cell, which is twice as large as the crystal's primitive cell and folds its bands.", "In our tests on ten oxides and oxychlorides of divalent Cu, the gap in r²SCAN with a U missed measured ones by 0.4 eV on average, and was from 1.0 too narrow to 0.4 too wide.", "r²SCAN+U can choose the wrong magnetic order, or give one to a crystal that really has none."], "caution": "Some of these results are doubtful; see the notes after them.", "values": {"formation_energy_eV_per_atom": -1.799, "energy_above_hull_meV_per_atom": 0, "band_gap_eV": 1.53, "gap_is_direct": false, "least_direct_gap_eV": 1.56, "density_g_per_cm3": 7.55, "volume_Å3_per_atom": 17.68, "magnetic_order": "antiferromagnetic", "kind_of_order_is_decided_in_this_method": true, "net_moment_μB_per_formula_unit": 0.0, "formation_energy_with_spin_orbit_eV_per_atom": -1.801, "band_gap_with_spin_orbit_eV": 1.52, "dimensions_of_bonding": 3, "is_polar": false, "nearest_neighbours_Å": {"Cu–O": 1.88, "Ra–O": 2.76}, "neighbours": {"Ra": "7 O (1 at 2.76, 2 at 2.79 and 4 at 2.90 Å)", "Cu": "4 O (1 at 1.88, 1 at 1.90 and 2 at 2.04 Å) [CuO₄ square, angles 86 to 94°]", "O1": "1 Cu at 1.90 Å and 5 Ra (1 at 2.76 and 4 at 2.90 Å)", "O2": "3 Cu (1 at 1.88 and 2 at 2.04 Å) and 2 Ra at 2.79 Å"}, "shortest_distances_of_other_pairs_Å": {"Cu–Cu": 2.87, "Ra–Cu": 3.38}, "lowest_mixture_of_other_formulas": [{"formula": "Ra2CuO3", "space_group": "Immm", "share_of_atoms": 0.6, "formation_energy_eV_per_atom": -2.08, "structure_is_by_analogy": true}, {"formula": "RaCu3O4", "space_group": "Cmmm", "share_of_atoms": 0.4, "formation_energy_eV_per_atom": -1.306, "structure_is_by_analogy": true}], "energy_above_that_mixture_meV_per_atom": -29}, "structure": {"cell": {"a": 4.132, "b": 16.823, "c": 4.069}, "sites": [["Ra", "4c", 0, 0.1629, 0.25], ["Cu", "4c", 0, 0.4398, 0.25], ["O", "4c", 0, 0.3267, 0.25], ["O", "4c", 0, 0.5516, 0.25]], "relaxed_in": "r²SCAN+U (U = 3 eV on Cu)", "before_relaxation": {"source": "a guess, made by putting other elements into another crystal's structure, with its cell estimated from like compounds, by learned potentials and a fit to DFT's volumes", "space_group": "Cmcm", "cell": {"a": 4.134, "b": 16.284, "c": 4.225}, "sites": [["Ra", "4c", 0, 0.1573, 0.25], ["Cu", "4c", 0, 0.4383, 0.25], ["O", "4c", 0, 0.3239, 0.25], ["O", "4c", 0, 0.5515, 0.25]]}}, "notes_on_the_results": {"notes": ["Through its 7 O, Ra shares faces with 2 Ra, edges with 6 Ra and 4 Cu, and corners with 4 Ra and 3 Cu. Through its 4 O, Cu shares edges with 4 Ra and 2 Cu, and corners with 3 Ra and 2 Cu (Cu–O–Cu 172°).", "Another structure of this formula, one built by analogy with a form of BaCuO₂, in space group P4/mmm, lies 97 meV per atom above the crystal.", "The relaxed crystal is itself among the listed phases, one built by analogy with a form of BaCuO₂.", "Occupations of the d shells' natural orbitals, out of 1 for each spin, with U = 3 eV on Cu: Cu, majority 1.00 × 3, 0.98, 0.96 and minority 1.00 × 3, 0.97, 0.47.", "The electrons with a U may settle in several states, and this is the lowest that a search found in this cell."]}, "run_times": {"relaxation_and_ground_state": ["The learned potential PET-MAD, first guess at the structure, which DFT may not use (8 atoms): 13 s on 4 vCPUs (Intel Xeon).", "r²SCAN+U single point, 14 runs: from 10 s (8 atoms, 196 k-points, light settings) to 2.6 min (16 atoms, 98 k-points, spin-polarised, light settings) on 4 vCPUs, summing to 11 min.", "r²SCAN+U single point, 7 runs (spin-polarised): from 16 s (16 atoms, 120 k-points, light settings) to 45 s (16 atoms, 98 k-points, light settings) on 16 vCPUs (Intel Xeon), summing to 3.5 min.", "r²SCAN+U relaxation, 5 runs: from 50 s (8 atoms, 576 k-points, 7 steps) to 2.5 min (16 atoms, 40 k-points, spin-polarised, 10 steps) on 16 vCPUs (Intel Xeon), summing to 7.1 min.", "r²SCAN+U search for the lowest filling of the orbitals, 2 runs (spin-polarised, light settings): 15 s (8 atoms, 20 k-points) and 43 s (16 atoms, 10 k-points) on 4 vCPUs (Intel Xeon).", "r²SCAN+U single point with band energies, 3 runs (16 atoms, 150 k-points, spin-polarised): from 35 s (bands at 58 k-points) to 48 s (bands at 86 k-points) on 16 vCPUs (Intel Xeon), summing to 2.0 min.", "r²SCAN+U single point with band energies (16 atoms, 24 k-points, bands at 12 k-points, spin-polarised): 34 s on 4 vCPUs (AMD EPYC).", "r²SCAN+U+SOC single point with band energies (16 atoms, 24 k-points, bands at 12 k-points): 2.3 min on 16 vCPUs (Intel Xeon).", "Together these used 4.8 vCPU-hours."]}}